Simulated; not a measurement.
{"formula": "SrLa2Al2O7", "space_group": "I4/mmm", "property": "band gap", "method": {"name": "HSE06, without phonons or spin–orbit coupling, but for the values that name the coupling", "program": "dft"}, "notes": ["Coordinates of k are in the reciprocal axes of the conventional cell."], "values": {"band_gap_eV": 4.38, "gap_type": "indirect", "valence_top_at": "zone-boundary point k = (0.5, 0.5, 0)", "conduction_bottom_at": "zone-boundary point k = (0, 0, 1)", "least_direct_gap_eV": 4.67, "least_direct_gap_at": "zone-boundary point k = (0, 0, 1)", "band_gap_with_spin_orbit_eV": 4.39}, "structure": {"cell": {"a": 3.751, "c": 20.582}, "sites": [["Sr", "2a", 0, 0, 0], ["La", "4e", 0, 0, 0.1801], ["Al", "4e", 0, 0, 0.4107], ["O", "2b", 0, 0, 0.5], ["O", "4e", 0, 0, 0.2992], ["O", "8g", 0, 0.5, 0.099]], "relaxed_in": "r²SCAN", "starting_structure": "a calculated one from the Materials Project"}, "ground_state": {"method": "r²SCAN", "program": "dft", "energy_above_hull_meV_per_atom": 8, "band_gap_eV": 3.31, "magnetic_order": "none"}, "notes_on_the_results": {"notes": ["The gap with spin–orbit coupling is HSE06's, plus the 0.01 eV that the coupling adds to the gap in r²SCAN on this structure."], "on_the_method": {"known_error": "In our tests on crystals other than halides to which it gave 4 to 6 eV, HSE06 missed 14 measured band gaps by 0.4 eV on average, nearly always too narrow, and 28 edges of absorption by as much, either way."}}, "run_times": {"this_property": ["HSE06 single point with band energies (12 atoms, 49 k-points, bands at 6 k-points): 23 s on 16 vCPUs (Intel Xeon).", "r²SCAN+SOC single point with band energies (12 atoms, 72 k-points, with a search for the band edges over many further k-points): 9 s on 16 vCPUs (AMD EPYC).", "Together these used 8.5 vCPU-minutes.", "Of these, the runs added for a study of the band edges with spin–orbit coupling (methods run: r²SCAN+SOC) used 2.4 vCPU-minutes.", "A calculation may also rest on runs that weren't added for it."]}}